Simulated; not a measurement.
{"formula": "Rb2IF5", "space_group": "P-1", "property": "electric field gradients and quadrupole couplings", "method": {"name": "r²SCAN", "program": "dft", "known_error": "In our tests on 74 crystals, 83 quadrupole couplings of various elements lay typically 10% from the measured ones, and within 25% four times in five, though small ones can be far off."}, "notes": ["The gradients are for atoms at rest. Vzz is the tensor's principal value of largest size. A coupling is the size of eQVzz/h, for the isotope's tabulated quadrupole moment Q (Stone, IAEA, INDC(NDS)-0833, 2021). A site's number counts its element's sites in the structure's order.", "Spin–orbit coupling is left out, which can move the gradients at and beside I. In our tests it moved some heavy elements' by next to nothing, and Bi's in Bi₂Se₃ by over half.", "The remaining notes are on the crystal's structure and ground state.", "The gap of a halide in r²SCAN is typically 25 to 35% too narrow, by our tests."], "structure": {"cell": {"a": 4.013, "b": 6.881, "c": 6.907, "alpha": 108.09, "beta": 92.04, "gamma": 101.15}, "sites": [["Rb", "2i", 0.4485, 0.3243, 0.6463], ["I", "1a", 0, 0, 0], ["F", "1g", 0, 0.5, 0.5], ["F", "2i", 0.1836, 0.9789, 0.2717], ["F", "2i", 0.3168, 0.2821, 0.0446]], "relaxed_in": "r²SCAN", "starting_structure": "a calculated one from the Alexandria database"}, "values": {"sites": {"Rb": {"Vzz_1e21_V_per_m2": 2.37, "asymmetry": 0.13, "isotope": "87Rb", "quadrupole_coupling_size_MHz": 7.66, "highest_NQR_line_MHz": 3.84}, "I": {"Vzz_1e21_V_per_m2": -224, "asymmetry": 0.02, "Vzz_axis": "at 90° to its shortest bond (to F)", "isotope": "127I", "quadrupole_coupling_size_MHz": 3731, "highest_NQR_line_MHz": 1119}, "F1": {"Vzz_1e21_V_per_m2": 0.56, "asymmetry": 0.55}, "F2": {"Vzz_1e21_V_per_m2": 14.9, "asymmetry": 0.29}, "F3": {"Vzz_1e21_V_per_m2": 15.0, "asymmetry": 0.33}}}, "ground_state": {"method": "r²SCAN", "program": "dft", "energy_above_hull_meV_per_atom": 67, "magnetic_order": "none"}, "notes_on_the_results": {"notes": ["By Löwdin's projections, I's p orbital along the axis of Vzz holds 1.98 electrons, and the two across it 0.67 each on average. These counts move charge from anions to cations, so they compare only between sites with like neighbours, and to about 0.03 electron. In our tests such counts followed large changes of a gradient, but not always those of about 10%."]}, "run_times": {"this_property": ["r²SCAN single point with electric field gradients (8 atoms, 225 k-points): 31 s on 4 vCPUs (Intel Xeon).", "r²SCAN single point (8 atoms, 225 k-points): 41 s on 4 vCPUs (Intel Xeon).", "Together these used 4.8 vCPU-minutes."]}}